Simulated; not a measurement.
{"case": "O as an interstitial at the interface of PtSi(001) on Si(001)", "method": "The results below are calculated by density functional theory, and not measured. Each follows the name of its functional. The learned potential PET-MAD relaxed 350 starting structures. From its lowest, the roomiest holes and displacements of the best, r²SCAN in our DFT code (PAW, 500 eV, Gaussian smearing of 0.1 eV) relaxed 31 to 0.02 eV/Å on a shifted 2×2 k-mesh, and gave the listed sites' values on 4×4. The slab has a dipole correction. Its two ends are held, at the distance that PET-MAD's relaxation or else the clean cell gave, unless r²SCAN's stress across it was over 0.3 GPa and so reset that. HSE06, also in our DFT code, ran on the whole cell at r²SCAN's structures. Its value is its difference from r²SCAN on 2×2, added to r²SCAN's. Taking that on 2×2 with another shift instead moves the energies and shifts that are given by up to 0.01 eV. For 1 of HSE06's sites our DFT code warned that a state with a gap or unpaired electrons might lie lower, which wasn't pursued. Band edges are the bulk crystal's in the same functional, placed in the cell by the potential at its atoms. A site has spin only where a moment is given. Nothing has spin–orbit coupling.", "check_against_measurements": "This method failed its check against measurements: r²SCAN missed 14 segregation and partition energies at silicides and germanides by 0.46 eV (root mean square), against 0.28 eV for guessing zero, though nearly all of those rest on one study each and about half weren't at equilibrium. Its shifts at the lowest site missed 22 measured changes in the effective barrier, mostly at unknown densities of dopant, by 0.26 eV, against 0.29 eV for guessing no change, and had the right sign for only 11 of the 15 that were 0.1 eV or more. No measurement tested the segregation energy from the semiconductor's interior, which site is lowest, the barriers themselves, or any value in HSE06 or at the lower density.", "numerical_checks": "In 24 cases at contacts, r²SCAN single points in VASP came within 0.08 eV of our DFT code's for one segregation energy each and any shift, and a finer k-mesh moved those by up to 0.04 eV. A longer search found no lower site for that energy but for a form of Se in Si that only a dense sheet can take. A slab thinner by a fifth moved four dopants' energies at one contact by up to 0.07 eV from the semiconductor's interior and 0.13 eV from the metal's.", "limits": "This is one ordered interface at 0 K, with one dopant atom in each cell. It has no steps, dislocations, vacancies, clusters or second phases, which can dominate a real sample, and nothing tests whether so much of the dopant would dissolve.", "interface": "Calculated figures here are r²SCAN's, unless another method is named. PtSi (MnP type, space group Pnma, with a = 5.61, b = 3.61 and c = 5.95 Å before straining) is laid with its (001) face on Si(001), and its [0 1 0] direction along the semiconductor's [1 0 0]. The semiconductor has r²SCAN's own lattice, and the contact is strained to fit it, by +0.5% along that direction and −3.0% across it. That leaves it under a mean compression of 2.9 GPa, which a relaxed film lacks. That stress raises a dopant's energy inside the contact by about 0.09 eV for each 5 Å³ that it adds, and does the opposite for one that shrinks the crystal. This orientation was picked because it fits a small cell, and needn't be the one in which a real film grows. Inside the contact, atoms have relaxed 0.07 Å (root mean square) off the strained crystal's sites. The Si ends in a plane of 8 Si, with 2 bonds between those atoms. The next plane has 2 Si, and the one over it 6 Si. The bonds from the semiconductor to the contact, up to 1.2 times the sum of the covalent radii, are 10 Si–Si of 2.32 to 2.49 Å and 2 Si–Pt of 2.44 Å. The contact lacks 1 Pt, whose site 2.6 Å over the boundary is empty. The slab has 29 Å of the semiconductor under 15 Å of the contact. The contact's far face is held on the strained crystal's sites, and is bare. Hydrogen closes every bond of the semiconductor's far face. The learned potential PET-MAD searched over where each crystal ends and how the two lie, with single atoms of Pt and Si added or removed, and r²SCAN relaxed 10 of its lowest structures. The lowest of those was taken. Short anneals with that potential then found no lower arrangement of the same atoms. The search may have missed a lower structure, and kept only abrupt ones, so any mixing or further reaction of the two crystals is left out. The structure wasn't compared with a measured one.", "definitions": "The segregation energy is that of the cell with O on the lowest site found at the interface, less that with it on the lowest found in one side's interior, both as an interstitial. It is negative where the dopant prefers the interface, which reaches from about 2.7 Å under the boundary to 3.6 Å over it. The boundary is the height at which Si, below, meets PtSi. The energies in sites count from that lowest site at the interface. Every cell is neutral and has one dopant, so in an interior too the dopants form a sheet. Its carriers can pass to the other side, 1 to 2 nm away, so that reference isn't a bulk crystal's at a set Fermi level. The shift is the doped cell's barrier for electrons less the clean cell's, from the electrostatic potential at the deep atoms of each side, so that it includes any band bending in the first 1 to 2 nm. The barrier for holes changes by as much the other way. A barrier lies between the Fermi level and a band edge of bulk Si, and is negative where the Fermi level is in that band. O was also tried in place of Pt or Si, with DFT only where the potential put that near the lowest. Sites that replace different atoms are compared at the chemical potentials that the crystals Si and PtSi set.", "warnings": ["There is no value at a lower density, so how far the results are from a lone dopant's is untested.", "Some of these results are doubtful; see the notes after them."], "dopant_density_in_1e14_per_cm2": 0.84, "segregation_energy_eV": {"from the interior of Si": {"r2SCAN": -1.22, "HSE06": -1.11}, "from the interior of PtSi": {"r2SCAN": -2.79, "HSE06": -2.87}}, "electron_barrier_shift_eV": {"r2SCAN": 0.02, "HSE06": 0.05}, "lowest_site_at_the_interface": {"relaxed_in": "r2SCAN", "place": "the interface", "sort": "as an interstitial", "height_over_the_boundary_A": 0.1, "neighbours": "2 Si at 1.69 to 1.70 Å"}, "partition_energy_eV": {"inside PtSi less inside Si": {"r2SCAN": 1.57, "HSE06": 1.76}}, "barriers_eV": {"r2SCAN": {"clean": {"for electrons": 0.75, "for holes": 0.03}, "doped": {"for electrons": 0.77, "for holes": 0.01}}, "HSE06": {"clean": {"for electrons": 1.0, "for holes": 0.15}, "doped": {"for electrons": 1.05, "for holes": 0.1}}}, "over_all_sorts_of_site_in_r2SCAN": {"lowest_sort": {"at the interface": "as an interstitial", "inside Si": "as an interstitial", "inside PtSi": "in place of Pt"}, "segregation_energy_eV": {"from the interior of Si": -1.22, "from the interior of PtSi": -1.7}, "electron_barrier_shift_eV": 0.02}, "sites": [{"relaxed_in": "r2SCAN", "place": "the interior of Si", "sort": "as an interstitial", "height_over_the_boundary_A": -16.4, "neighbours": "2 Si at 1.61 Å", "counts_as_the_interface": false, "energy_eV": {"r2SCAN": 1.22, "HSE06": 1.11}}, {"relaxed_in": "r2SCAN", "place": "the interface", "sort": "as an interstitial", "height_over_the_boundary_A": -0.7, "neighbours": "2 Si at 1.65 to 1.67 Å", "counts_as_the_interface": true, "energy_eV": {"r2SCAN": 0.31}, "electron_barrier_shift_eV": {"r2SCAN": 0.02}}, {"relaxed_in": "r2SCAN", "place": "the interface", "sort": "as an interstitial", "height_over_the_boundary_A": -0.3, "neighbours": "2 Si at 1.62 to 1.67 Å", "counts_as_the_interface": true, "energy_eV": {"r2SCAN": 0.32}, "electron_barrier_shift_eV": {"r2SCAN": 0.02}}, {"relaxed_in": "r2SCAN", "place": "the interface", "sort": "as an interstitial", "height_over_the_boundary_A": 0.1, "neighbours": "2 Si at 1.69 to 1.70 Å", "counts_as_the_interface": true, "energy_eV": {"r2SCAN": 0.0, "HSE06": 0.0}, "electron_barrier_shift_eV": {"r2SCAN": 0.02, "HSE06": 0.05}}, {"relaxed_in": "r2SCAN", "place": "the interface", "sort": "as an interstitial", "height_over_the_boundary_A": 0.2, "neighbours": "2 Si at 1.68 to 1.70 Å", "counts_as_the_interface": true, "energy_eV": {"r2SCAN": 0.12, "HSE06": 0.21}, "electron_barrier_shift_eV": {"r2SCAN": 0.02, "HSE06": 0.04}}, {"relaxed_in": "r2SCAN", "place": "the interior of PtSi", "sort": "as an interstitial", "height_over_the_boundary_A": 6.4, "neighbours": "2 Si at 1.61 Å", "largest_move_of_another_atom_A": 0.7, "counts_as_the_interface": false, "energy_eV": {"r2SCAN": 2.79, "HSE06": 2.87}, "raises_the_upper_ends_levels_against_the_lowers_by_eV": {"r2SCAN": 0.12}}, {"relaxed_in": "r2SCAN", "place": "the interior of PtSi", "sort": "in place of Pt", "height_over_the_boundary_A": 7.3, "neighbours": "3 Si at 1.75 to 1.81 Å", "replaces_atom": 279, "moved_off_that_site_A": 1.2, "counts_as_the_interface": false, "energy_eV": {"r2SCAN": 1.7}}, {"relaxed_in": "r2SCAN", "place": "the interior of PtSi", "sort": "in place of Pt", "height_over_the_boundary_A": 7.5, "neighbours": "2 Si at 1.64 to 1.68 Å", "replaces_atom": 292, "moved_off_that_site_A": 1.3, "counts_as_the_interface": false, "energy_eV": {"r2SCAN": 1.75}}], "change_in_an_electrons_potential_energy": {"about": "In r²SCAN, with the dopant on that lowest site: the median over the other atoms in slices of 4 Å, against the deep atoms of Si.", "height_over_the_boundary_A": [-29, -27, -22, -18, -14, -10, -6, -2, 2, 6, 10, 14], "eV": [0.0, 0.0, 0.0, 0.0, 0.0, 0.0, 0.01, -0.01, 0.0, -0.01, -0.02, -0.02]}, "structures": {"about": "Cartesian positions in Å, both relaxed in r²SCAN. The doped one has the lowest site at the interface, and began from PET-MAD's relaxed structure. Atoms count from 1.", "cell": [[7.6993, 7.6993, 0.0], [-7.6993, 7.6993, 0.0], [0.0, 0.0, 58.7705]], "boundary_z": 37.02, "held_atoms": [1, 2, 9, 10, 17, 18, 25, 26, 33, 34, 41, 42, 49, 50, 57, 58, 65, 66, 67, 68, 69, 70, 71, 72, 73, 74, 75, 76, 77, 78, 79, 80, 245, 246, 247, 248, 258, 259, 260, 261, 271, 272, 273, 274, 284, 285, 286, 287, 297, 298, 299, 300, 310, 311, 312, 313], "clean": ["Si 7.388 7.701 7.873", "Si 0.037 1.927 9.159", "Si -5.742 5.777 10.518", "Si -5.779 7.702 11.878", "Si 3.845 11.553 13.239", "Si -3.850 5.779 14.600", "Si -1.925 1.930 15.961", "Si -1.925 3.855 17.322", "Si -0.311 3.851 7.873", "Si 0.037 5.776 9.159", "Si -5.742 9.627 10.518", "Si 1.921 3.853 11.878", "Si -3.854 7.703 13.239", "Si -3.850 9.629 14.600", "Si -1.925 5.780 15.960", "Si -1.925 7.705 17.322", "Si 3.539 11.551 7.873", "Si -3.813 5.776 9.159", "Si -1.892 1.928 10.518", "Si -1.929 3.853 11.878", "Si 7.695 7.703 13.239", "Si -0.001 1.929 14.599", "Si -5.775 5.780 15.960", "Si -5.775 7.705 17.321", "Si -4.161 7.701 7.873", "Si -3.813 9.626 9.159", "Si -1.892 5.777 10.518", "Si -1.929 7.702 11.878", "Si -0.004 3.854 13.239", "Si 0.000 5.779 14.599", "Si 1.924 1.930 15.960", "Si 1.924 3.855 17.322", "Si 3.538 3.851 7.873", "Si 3.886 5.776 9.159", "Si -1.892 9.627 10.518", "Si -1.929 11.552 11.878", "Si -0.004 7.703 13.239", "Si -0.001 9.629 14.599", "Si 1.924 5.780 15.961", "Si 1.924 7.705 17.322", "Si 3.538 7.701 7.873", "Si 3.886 9.626 9.159", "Si -1.892 13.477 10.518", "Si 5.770 7.702 11.878", "Si -0.004 11.553 13.239", "Si -0.001 13.478 14.599", "Si 1.924 9.629 15.960", "Si 1.924 11.555 17.322", "Si -0.311 7.701 7.873", "Si 0.037 9.626 9.159", "Si 1.957 5.777 10.518", "Si 1.921 7.703 11.878", "Si 3.845 3.854 13.239", "Si 3.849 5.779 14.600", "Si -1.925 9.629 15.961", "Si -1.925 11.555 17.322", "Si -0.311 11.551 7.873", "Si 0.037 13.476 9.159", "Si 1.957 9.627 10.518", "Si 1.921 11.552 11.878", "Si 3.845 7.703 13.239", "Si 3.849 9.629 14.600", "Si 5.774 5.780 15.960", "Si 5.774 7.705 17.322", "H 5.915 7.701 7.670", "H -7.444 7.701 6.500", "H 0.256 3.851 6.500", "H -1.784 3.851 7.670", "H -3.594 3.851 6.500", "H 2.065 11.551 7.670", "H -3.594 7.701 6.500", "H -5.634 7.701 7.670", "H 2.065 3.851 7.670", "H -3.594 11.551 6.500", "H 4.105 7.701 6.500", "H 2.065 7.701 7.670", "H 0.256 7.701 6.500", "H -1.784 7.701 7.670", "H 0.256 11.551 6.500", "H -1.784 11.551 7.670", "Si 0.000 0.006 18.683", "Si 0.000 1.931 20.044", "Si -5.773 5.782 21.406", "Si -5.771 7.707 22.766", "Si -3.847 3.858 24.129", "Si -3.846 5.784 25.489", "Si -1.915 1.934 26.848", "Si -1.909 3.861 28.206", "Si 0.001 15.401 29.560", "Si 0.000 3.856 18.683", "Si 0.001 5.781 20.044", "Si 1.926 1.932 21.404", "Si 1.927 3.857 22.764", "Si -3.847 7.709 24.129", "Si -3.844 9.634 25.490", "Si -1.916 5.784 26.846", "Si -1.918 7.703 28.215", "Si 0.007 3.853 29.586", "Si -3.850 3.856 18.682", "Si -3.849 5.780 20.043", "Si -1.924 1.932 21.406", "Si -1.923 3.858 22.767", "Si 0.003 0.008 24.125", "Si 0.005 1.933 25.485", "Si -5.773 5.782 26.847", "Si -5.772 7.709 28.203", "Si 3.857 11.541 29.546", "Si -3.850 7.705 18.682", "Si -3.849 9.631 20.043", "Si -1.925 5.781 21.404", "Si -1.924 7.706 22.765", "Si 0.003 3.859 24.126", "Si 0.006 5.784 25.487", "Si 1.930 1.936 26.847", "Si 1.927 3.855 28.216", "Si -3.851 7.690 29.564", "Si 3.850 3.856 18.683", "Si 3.850 5.782 20.043", "Si -1.925 9.632 21.405", "Si -1.925 11.558 22.765", "Si 0.000 7.708 24.125", "Si -0.004 9.632 25.486", "Si 1.925 5.785 26.858", "Si 1.925 7.717 28.214", "Si 3.853 3.867 29.574", "Si 3.849 7.706 18.683", "Si 3.850 9.631 20.044", "Si 5.774 5.783 21.405", "Si 5.774 7.708 22.768", "Si -0.002 11.558 24.127", "Si 0.000 13.483 25.488", "Si 1.916 9.636 26.847", "Si 1.917 11.558 28.210", "Si 3.849 7.732 29.575", "Si 0.000 7.706 18.683", "Si 0.000 9.631 20.044", "Si 1.926 5.783 21.405", "Si 1.926 7.709 22.766", "Si 3.850 3.858 24.127", "Si 3.846 5.782 25.489", "Si -1.922 9.635 26.859", "Si -1.921 11.568 28.214", "Si 0.005 7.715 29.582", "Si 0.000 11.556 18.683", "Si 0.001 13.481 20.045", "Si 1.926 9.633 21.405", "Si 1.926 11.557 22.768", "Si 3.849 7.710 24.131", "Si 3.851 9.636 25.495", "Si 5.770 5.785 26.845", "Si 5.772 7.707 28.208", "Si -0.003 11.584 29.586", "Si -0.026 1.907 30.930", "Si 1.952 13.450 32.328", "Si -5.702 7.692 33.640", "Si -3.805 3.866 35.079", "Si -3.688 5.878 36.308", "Si 0.020 5.785 30.943", "Si -5.782 9.588 32.236", "Si 1.932 3.808 33.561", "Si -3.766 7.810 35.014", "Si -3.224 9.709 36.348", "Si -3.864 5.743 30.907", "Si 5.778 9.621 32.353", "Si -1.896 3.865 33.688", "Si -7.620 7.648 34.977", "Si 0.213 1.956 36.176", "Si -3.842 9.621 30.907", "Si -1.943 5.735 32.245", "Si -1.926 7.652 33.565", "Si 0.083 3.948 34.993", "Si 0.628 5.841 36.339", "Si 3.851 5.810 30.923", "Si -1.924 9.634 32.275", "Si -1.957 11.607 33.585", "Si -0.029 7.664 34.933", "Si -0.787 9.536 36.165", "Si 3.867 9.655 30.955", "Si 5.760 5.849 32.297", "Si 5.735 7.719 33.777", "Si -0.129 11.524 35.057", "Si -0.045 13.456 36.441", "Si 0.006 9.655 30.932", "Si 1.953 5.812 32.312", "Si 1.931 7.794 33.654", "Si 3.827 3.830 34.933", "Si 3.072 5.700 36.180", "Si 0.013 13.511 30.965", "Si 1.931 9.691 32.297", "Si 1.902 11.555 33.764", "Si 3.755 7.747 35.186", "Si 3.790 9.749 36.647", "Pt 0.093 6.270 38.673", "Pt 3.129 5.503 41.977", "Pt -2.775 11.153 42.594", "Pt 1.738 3.977 39.508", "Si 2.109 6.350 39.981", "Si 3.740 4.859 38.265", "Si -4.591 10.529 41.111", "Pt -3.806 10.092 38.690", "Pt -0.753 9.310 41.949", "Pt 1.087 7.320 42.585", "Pt -2.132 7.778 39.494", "Si -1.748 10.164 39.949", "Si -0.088 8.738 38.258", "Si -0.755 6.728 41.108", "Si 6.038 9.318 37.501", "Pt -2.739 3.463 39.058", "Pt 0.606 2.972 42.001", "Pt -5.290 8.627 42.569", "Pt -0.483 1.854 39.667", "Si -0.611 4.237 40.066", "Si 1.564 1.822 38.108", "Si -7.222 8.011 41.266", "Si 2.033 13.358 37.536", "Pt -6.547 7.315 39.065", "Pt -3.389 6.690 41.875", "Pt -1.451 4.789 42.484", "Si -4.453 7.938 39.997", "Si -2.215 5.683 38.151", "Si -3.489 4.249 41.149", "Pt 2.264 8.470 38.983", "Pt 5.771 8.152 41.946", "Pt -0.234 13.695 42.609", "Pt 4.494 6.758 39.697", "Si 4.357 9.133 40.195", "Si 6.459 7.060 38.195", "Si -2.095 13.064 41.233", "Pt -1.598 12.302 38.996", "Pt 1.892 11.986 41.955", "Pt 3.638 9.868 42.587", "Pt 0.654 10.643 39.713", "Si 0.496 13.011 40.188", "Si 2.595 11.126 38.342", "Si 1.773 9.237 41.227", "Si 1.165 4.891 43.258", "Pt -0.154 6.008 44.914", "Pt 3.211 5.586 47.955", "Pt -2.737 11.175 48.561", "Pt 1.944 4.250 45.627", "Si 1.220 4.907 49.340", "Si 1.852 6.658 46.273", "Si 3.841 4.803 44.258", "Si -4.641 10.587 47.260", "Pt -0.097 6.026 50.924", "Pt 1.828 4.101 51.614", "Si 1.853 6.643 52.270", "Si 3.778 4.718 50.268", "Si -2.737 8.671 43.203", "Pt -3.993 9.844 44.934", "Pt -0.635 9.436 47.956", "Pt 1.109 7.326 48.557", "Pt -1.909 8.081 45.610", "Si -2.631 8.755 49.337", "Si -2.002 10.489 46.275", "Si -0.016 8.648 44.250", "Si -0.800 6.741 47.256", "Pt -3.946 9.876 50.924", "Pt -2.021 7.951 51.614", "Si -1.996 10.492 52.270", "Si -0.071 8.567 50.268", "Si -1.404 2.366 43.216", "Pt -2.714 3.455 44.885", "Pt 0.645 3.017 47.959", "Pt -5.308 8.605 48.561", "Pt -0.613 1.698 45.609", "Si -1.346 2.341 49.339", "Si -0.722 4.101 46.263", "Si 1.294 2.256 44.241", "Si -7.219 8.039 47.262", "Pt -2.663 3.460 50.924", "Pt -0.738 1.535 51.614", "Si -0.713 4.076 52.270", "Si 1.212 2.151 50.268", "Si -5.297 6.191 43.237", "Pt -6.585 7.283 44.915", "Pt -3.208 6.861 47.957", "Pt -1.457 4.755 48.557", "Pt -4.468 5.541 45.592", "Si -5.197 6.188 49.341", "Si -4.574 7.943 46.271", "Si -2.571 6.098 44.188", "Si -3.363 4.194 47.247", "Pt -6.513 7.309 50.924", "Pt -4.588 5.385 51.614", "Si -4.563 7.926 52.270", "Si -2.638 6.001 50.268", "Si 3.737 7.454 43.221", "Pt 2.404 8.555 44.925", "Pt 5.777 8.159 47.954", "Pt -0.178 13.740 48.551", "Pt 4.525 6.826 45.604", "Si 3.786 7.479 49.333", "Si 4.422 9.238 46.248", "Si 6.399 7.413 44.230", "Si -2.083 13.161 47.250", "Pt 2.470 8.593 50.924", "Pt 4.395 6.668 51.614", "Si 4.420 9.209 52.270", "Si 6.345 7.284 50.268", "Si -0.152 11.267 43.215", "Pt -1.460 12.380 44.933", "Pt 1.931 12.009 47.949", "Pt 3.676 9.900 48.542", "Pt 0.671 10.666 45.599", "Si -0.060 11.325 49.337", "Si 0.550 13.070 46.258", "Si 2.553 11.247 44.225", "Si 1.770 9.313 47.250", "Pt -1.380 12.442 50.924", "Pt 0.545 10.517 51.614", "Si 0.570 13.059 52.270", "Si 2.495 11.134 50.268"], "doped": ["Si 7.388 7.701 7.816", "Si 0.037 1.927 9.101", "Si -5.740 5.779 10.460", "Si -5.771 7.705 11.819", "Si 3.854 11.556 13.179", "Si -3.837 5.783 14.540", "Si -1.910 1.935 15.900", "Si -1.905 3.861 17.260", "Si -0.311 3.851 7.816", "Si 0.037 5.776 9.101", "Si -5.740 9.629 10.460", "Si 1.928 3.855 11.819", "Si -3.845 7.707 13.179", "Si -3.837 9.632 14.540", "Si -1.910 5.785 15.900", "Si -1.905 7.710 17.261", "Si 3.539 11.551 7.816", "Si -3.813 5.776 9.101", "Si -1.891 1.929 10.460", "Si -1.922 3.855 11.819", "Si 7.704 7.707 13.179", "Si 0.013 1.933 14.539", "Si -5.760 5.785 15.900", "Si -5.756 7.710 17.260", "Si -4.161 7.701 7.816", "Si -3.813 9.626 9.101", "Si -1.891 5.779 10.460", "Si -1.922 7.705 11.819", "Si 0.005 3.857 13.179", "Si 0.013 5.783 14.539", "Si 1.939 1.935 15.900", "Si 1.944 3.861 17.261", "Si 3.538 3.851 7.816", "Si 3.886 5.776 9.101", "Si -1.891 9.629 10.460", "Si -1.922 11.554 11.819", "Si 0.004 7.707 13.179", "Si 0.013 9.632 14.539", "Si 1.939 5.785 15.900", "Si 1.944 7.710 17.261", "Si 3.538 7.701 7.816", "Si 3.886 9.626 9.101", "Si -1.891 13.478 10.460", "Si 5.777 7.705 11.819", "Si 0.004 11.556 13.179", "Si 0.013 13.482 14.539", "Si 1.939 9.635 15.900", "Si 1.944 11.560 17.261", "Si -0.311 7.701 7.816", "Si 0.037 9.626 9.101", "Si 1.959 5.779 10.460", "Si 1.928 7.705 11.819", "Si 3.854 3.857 13.179", "Si 3.862 5.783 14.540", "Si -1.910 9.634 15.900", "Si -1.905 11.560 17.261", "Si -0.311 11.551 7.816", "Si 0.037 13.476 9.101", "Si 1.959 9.629 10.460", "Si 1.928 11.554 11.819", "Si 3.854 7.707 13.179", "Si 3.862 9.632 14.540", "Si 5.789 5.785 15.900", "Si 5.794 7.710 17.260", "H 5.915 7.701 7.613", "H -7.444 7.701 6.443", "H 0.256 3.851 6.443", "H -1.784 3.851 7.613", "H -3.594 3.851 6.443", "H 2.065 11.551 7.613", "H -3.594 7.701 6.443", "H -5.634 7.701 7.613", "H 2.065 3.851 7.613", "H -3.594 11.551 6.443", "H 4.105 7.701 6.443", "H 2.065 7.701 7.613", "H 0.256 7.701 6.443", "H -1.784 7.701 7.613", "H 0.256 11.551 6.443", "H -1.784 11.551 7.613", "Si 0.021 0.013 18.621", "Si 0.026 1.938 19.982", "Si -5.746 5.790 21.343", "Si -5.739 7.717 22.702", "Si -3.815 3.868 24.066", "Si -3.809 5.794 25.426", "Si -1.875 1.946 26.784", "Si -1.865 3.874 28.141", "Si 0.044 15.417 29.499", "Si 0.021 3.863 18.622", "Si 0.026 5.789 19.983", "Si 1.954 1.940 21.340", "Si 1.959 3.865 22.701", "Si -3.814 7.719 24.066", "Si -3.807 9.645 25.428", "Si -1.877 5.796 26.779", "Si -1.873 7.714 28.148", "Si 0.050 3.869 29.525", "Si -3.829 3.863 18.620", "Si -3.824 5.788 19.981", "Si -1.898 1.941 21.343", "Si -1.892 3.867 22.704", "Si 0.037 0.019 24.060", "Si 0.043 1.944 25.420", "Si -5.737 5.794 26.782", "Si -5.732 7.720 28.138", "Si 3.899 11.555 29.476", "Si -3.829 7.712 18.620", "Si -3.823 9.638 19.980", "Si -1.898 5.790 21.342", "Si -1.893 7.715 22.702", "Si 0.037 3.869 24.061", "Si 0.044 5.795 25.421", "Si 1.968 1.948 26.784", "Si 1.968 3.868 28.153", "Si -3.805 7.702 29.492", "Si 3.871 3.863 18.621", "Si 3.876 5.789 19.981", "Si -1.898 9.640 21.342", "Si -1.894 11.566 22.702", "Si 0.034 7.718 24.061", "Si 0.033 9.642 25.422", "Si 1.963 5.796 26.793", "Si 1.968 7.728 28.150", "Si 3.903 3.887 29.501", "Si 3.871 7.713 18.621", "Si 3.876 9.638 19.981", "Si 5.801 5.792 21.343", "Si 5.805 7.717 22.705", "Si 0.032 11.566 24.061", "Si 0.039 13.493 25.418", "Si 1.955 9.647 26.784", "Si 1.957 11.571 28.146", "Si 3.900 7.738 29.504", "Si 0.021 7.712 18.622", "Si 0.026 9.638 19.982", "Si 1.954 5.791 21.343", "Si 1.958 7.718 22.703", "Si 3.883 3.868 24.064", "Si 3.884 5.792 25.426", "Si -1.882 9.647 26.795", "Si -1.874 11.584 28.147", "Si 0.050 7.726 29.519", "Si 0.021 11.563 18.622", "Si 0.026 13.488 19.983", "Si 1.953 9.641 21.342", "Si 1.958 11.565 22.704", "Si 3.882 7.720 24.069", "Si 3.888 9.647 25.432", "Si 5.815 5.797 26.776", "Si 5.819 7.717 28.140", "Si 0.041 11.596 29.527", "Si 0.021 1.925 30.872", "Si 2.003 13.470 32.253", "Si -5.620 7.737 33.536", "Si -3.754 3.908 35.006", "Si -3.684 5.902 36.269", "Si 0.071 5.801 30.886", "Si -5.714 9.628 32.150", "Si 1.997 3.827 33.514", "Si -3.716 7.831 34.963", "Si -3.187 9.722 36.317", "Si -3.813 5.758 30.838", "Si 5.817 9.643 32.289", "Si -1.837 3.888 33.631", "Si -7.546 7.721 34.827", "Si 0.241 1.971 36.131", "Si -3.784 9.640 30.823", "Si -1.893 5.751 32.183", "Si -1.878 7.662 33.513", "Si 0.143 3.962 34.943", "Si 0.674 5.849 36.306", "Si 3.898 5.823 30.864", "Si -1.883 9.641 32.211", "Si -1.909 11.607 33.523", "Si 0.016 7.669 34.889", "Si -0.744 9.535 36.128", "Si 3.922 9.662 30.873", "Si 5.805 5.862 32.242", "Si 5.766 7.744 33.710", "Si -0.032 11.472 34.927", "Si 0.126 13.453 36.116", "Si 0.052 9.664 30.871", "Si 2.005 5.829 32.262", "Si 1.983 7.808 33.613", "Si 3.887 3.852 34.900", "Si 3.126 5.710 36.167", "Si 0.056 13.527 30.904", "Si 1.997 9.681 32.214", "Si 1.982 11.546 33.653", "Si 3.798 7.772 35.165", "Si 3.809 9.823 36.583", "Pt 0.094 6.262 38.644", "Pt 3.118 5.507 41.990", "Pt -2.806 11.131 42.623", "Pt 1.728 3.944 39.495", "Si 2.133 6.275 39.949", "Si 3.725 4.832 38.278", "Si -4.589 10.499 41.096", "Pt -3.818 10.052 38.668", "Pt -0.766 9.301 41.954", "Pt 1.070 7.321 42.596", "Pt -2.160 7.724 39.466", "Si -1.726 10.053 39.912", "Si -0.076 8.713 38.229", "Si -0.755 6.724 41.095", "Si 6.058 9.409 37.473", "Pt -2.752 3.448 39.022", "Pt 0.611 2.972 42.014", "Pt -5.296 8.619 42.571", "Pt -0.446 1.900 39.659", "Si -0.624 4.253 40.063", "Si 1.563 1.777 38.074", "Si -7.229 8.017 41.251", "Si 2.020 13.393 37.485", "Pt -6.617 7.284 39.055", "Pt -3.414 6.666 41.864", "Pt -1.455 4.789 42.473", "Si -4.487 7.882 39.965", "Si -2.208 5.656 38.109", "Si -3.502 4.249 41.119", "Pt 2.240 8.417 39.037", "Pt 5.769 8.162 41.941", "Pt -0.239 13.700 42.625", "Pt 4.522 6.752 39.705", "Si 4.344 9.129 40.177", "Si 6.382 7.197 38.235", "Si -2.119 13.052 41.280", "Pt -1.675 12.183 39.126", "Pt 1.868 11.973 41.939", "Pt 3.640 9.879 42.577", "Pt 0.666 10.623 39.683", "Si 0.438 12.987 40.177", "Si 2.579 11.140 38.282", "Si 1.762 9.236 41.240", "Si 1.156 4.894 43.262", "Pt -0.165 6.004 44.920", "Pt 3.199 5.579 47.957", "Pt -2.740 11.174 48.562", "Pt 1.922 4.238 45.641", "Si 1.211 4.901 49.339", "Si 1.845 6.655 46.270", "Si 3.818 4.794 44.271", "Si -4.647 10.583 47.263", "Pt -0.097 6.026 50.924", "Pt 1.828 4.101 51.614", "Si 1.853 6.643 52.271", "Si 3.778 4.718 50.268", "Si -2.755 8.655 43.199", "Pt -4.009 9.833 44.943", "Pt -0.649 9.425 47.954", "Pt 1.106 7.328 48.554", "Pt -1.926 8.067 45.611", "Si -2.642 8.746 49.334", "Si -2.014 10.478 46.275", "Si -0.030 8.643 44.257", "Si -0.806 6.737 47.257", "Pt -3.946 9.876 50.924", "Pt -2.021 7.951 51.614", "Si -1.996 10.492 52.271", "Si -0.071 8.567 50.268", "Si -1.407 2.369 43.211", "Pt -2.718 3.457 44.881", "Pt 0.631 3.003 47.963", "Pt -5.306 8.605 48.564", "Pt -0.628 1.687 45.610", "Si -1.356 2.332 49.339", "Si -0.731 4.095 46.265", "Si 1.283 2.247 44.244", "Si -7.224 8.038 47.265", "Pt -2.663 3.460 50.924", "Pt -0.738 1.535 51.614", "Si -0.713 4.076 52.271", "Si 1.212 2.151 50.268", "Si -5.326 6.183 43.224", "Pt -6.591 7.279 44.921", "Pt -3.224 6.844 47.955", "Pt -1.459 4.755 48.558", "Pt -4.484 5.527 45.581", "Si -5.209 6.179 49.340", "Si -4.586 7.931 46.272", "Si -2.584 6.088 44.178", "Si -3.369 4.195 47.244", "Pt -6.513 7.309 50.924", "Pt -4.588 5.385 51.614", "Si -4.563 7.926 52.271", "Si -2.638 6.001 50.268", "Si 3.727 7.460 43.209", "Pt 2.400 8.554 44.923", "Pt 5.763 8.148 47.954", "Pt -0.178 13.742 48.554", "Pt 4.510 6.815 45.602", "Si 3.778 7.474 49.333", "Si 4.415 9.236 46.243", "Si 6.384 7.412 44.230", "Si -2.089 13.162 47.254", "Pt 2.470 8.593 50.924", "Pt 4.395 6.668 51.614", "Si 4.420 9.209 52.271", "Si 6.345 7.284 50.268", "Si -0.181 11.267 43.206", "Pt -1.473 12.370 44.942", "Pt 1.916 11.997 47.945", "Pt 3.675 9.904 48.540", "Pt 0.661 10.658 45.595", "Si -0.071 11.318 49.335", "Si 0.536 13.065 46.256", "Si 2.540 11.239 44.215", "Si 1.765 9.315 47.250", "Pt -1.380 12.442 50.924", "Pt 0.545 10.517 51.614", "Si 0.570 13.059 52.271", "Si 2.495 11.134 50.268", "O -1.255 13.673 37.056"]}, "notes_on_the_results": {"warnings": ["In r²SCAN the Fermi level of the clean and doped cells lies at or past a band edge of Si. Carriers then limit the shift, which depends on the method's gap and the slab's thickness.", "Inside PtSi, r²SCAN puts O 1.09 eV lower in place of Pt, so the main value from there isn't counted from its lowest site."]}, "run_times": ["r²SCAN relaxation in our DFT code, 33 runs (313 to 314 atoms): 619 to 2,038 s each on 16 vCPUs (AMD EPYC).", "search of the dopant's sites with the learned potential PET-MAD (313 atoms): 2,274 s on 16 vCPUs (Intel Xeon).", "r²SCAN single point in our DFT code, 12 runs (2 to 314 atoms): 3 to 389 s each on 16 vCPUs (AMD EPYC).", "r²SCAN single point in our DFT code, 10 runs (313 to 314 atoms): 381 to 658 s each on 32 vCPUs (AMD EPYC, Intel Xeon).", "HSE06 single point in our DFT code, 10 runs (313 to 314 atoms): 331 to 521 s each on 60 vCPUs (AMD EPYC, Intel Xeon).", "r²SCAN band edges of a bulk crystal in our DFT code, 2 runs (2 atoms): 5 s each on 16 vCPUs (AMD EPYC).", "HSE06 band edges of a bulk crystal in our DFT code (2 atoms): 7 s on 16 vCPUs (AMD EPYC)."]}